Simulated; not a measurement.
{"formula": "RuSe2", "space_group": "Pa-3", "property": "relaxed structure and ground state", "method": {"name": "SCAN", "program": "VASP 6.6.1", "in_general": "The crystal is relaxed with density functional theory in VASP, a plane-wave PAW code, using SCAN, a meta-GGA functional, with spin. DFT starts from a learned potential's guess (PET-MAD or PET-OMat) where that lies near the starting structure, and from the starting structure too where the guess goes far. A few collinear magnetic orders are tried wherever a moment survives, and the relaxation keeps the starting symmetry unless such an order lowers it. All this is at 0 K, for perfectly ordered crystals, without zero-point energy, spin–orbit coupling, a Hubbard U or long-range dispersion forces. VASP gives the energies, forces and stresses, and our own optimiser moves the atoms and the cell, with the stress corrected for the finite cutoff."}, "structure": {"cell": {"a": 5.948}, "sites": [["Ru", "4a", 0, 0, 0], ["Se", "8c", 0.3809, 0.3809, 0.3809]], "relaxed_in": "SCAN", "starting_structure": "a measured one from the Crystallography Open Database", "before_relaxation": {"space_group": "Pa-3", "cell": {"a": 5.934}, "sites": [["Ru", "4a", 0, 0, 0], ["Se", "8c", 0.3807, 0.3807, 0.3807]]}}, "values": {"volume_Å3_per_atom": 17.54, "density_g_per_cm3": 8.17, "formation_energy_eV_per_atom": -0.507, "band_gap_eV": 0.7, "least_direct_gap_eV": 0.97, "magnetic_order": "none"}, "measured": ["Measured at an unlisted temperature: a = 5.934 Å (Lutz et al., Acta Crystallographica C, 1990; COD 9014395). The relaxed volume is 0.7% larger. In the measured cell, the relaxed fractional coordinates put every atom within 0.01 Å of its measured place."], "notes_on_the_results": {"notes": ["Relaxed RuSe₂: space group Pa-3, 12 atoms in the primitive cell, 17.54 Å³ per atom, 8.17 g/cm³", "Neighbours: Ru has 6 Se at 2.48 Å [RuSe₆ octahedron, angles 85 to 95°]. Se has 1 Se at 2.45 Å and 3 Ru at 2.48 Å.", "Formation energy: −0.507 eV per atom, from hcp Ru (space group P6_3/mmc) and trigonal Se (space group P3_121).", "Magnetism: no moments survive from a start with parallel spins.", "Band gap (SCAN): 0.70 eV, indirect, from a point near k = (0.41, 0, 0) to Γ. The least direct gap is 0.97 eV, at Γ. Here k is in the reciprocal axes of the conventional cell."]}, "run_times": {"this_calculation": ["VASP, SCAN single point, 3 runs (12 atoms): from 1.8 min (128 k-points) to 3.1 min (5×5×5 k-mesh) on 4 vCPUs (Intel Xeon), summing to 7.8 min.", "The learned potential PET-OMat, finite-difference Hessian to precondition DFT's relaxation (12 atoms): 8 s on 4 vCPUs (Intel Xeon).", "VASP, SCAN relaxation (12 atoms, 54 k-points, 3 steps): 6.3 min on 4 vCPUs (Intel Xeon).", "VASP, SCAN single point with band energies (12 atoms, 108 k-points, bands at 81 k-points): 11 min on 4 vCPUs (Intel Xeon).", "Together these used 99 vCPU-minutes."]}}